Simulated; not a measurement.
{"material": "amorphous SiO₂/largely crystalline HfO₂ with an oxide layer of 50% Al and 50% In", "family": "dipole layers between amorphous silica and largely crystalline hafnia", "design": {"dopant": "Al", "codopant": "In", "share": 50}, "added_cations_1e14_per_cm2": {"Al": 3.63, "In": 3.63}, "method": "Learned potentials made this structure. NEP89 quenched the two films, and PET-MAD relaxed them, and then, with every mass set to 25 u, melted the middle of the stack at 5000 K, held it at 3200 K for 4.5 ps, cooled it to 1400 K in 9 ps and then to 100 K, and relaxed it. r²SCAN at 500 eV (PAW, Γ point, dipole correction) then relaxed it for up to 12 steps, towards 0.12 eV/Å. Atoms tagged 0 stayed where the potentials put them, and those tagged 2 moved as one body. The undoped stacks' and crystalline oxides' values were calculated beforehand in the DFT code, with the same PAW files. A threshold shift is the vacuum step of a blank, which is the same stack with a layer of HfO₂, less this stack's.", "check_against_measurements": "This method missed its check: for six elements, differences between mean shifts were 0.32 V off, where 0.25 was allowed and predicting no change gives 0.44. That supports a large change's direction, and not its size. The other quantities are unchecked. Measured with Al alone, in other stacks: +40 mV for each 10¹⁴/cm² (Suarez-Segovia et al., IEEE Electron Device Letters), and +0.12 V for 0.56 nm of its oxide (Zheng et al., IEEE Transactions on Electron Devices, 2022). No measured shift was compared for In.", "limits": "There is no silicon channel, gate metal or fixed charge, and the layer was put at the interface by hand. The potentials have no explicit long-range electrostatics. PET-MAD's energies favour large dipoles more than r²SCAN's do, so it probably exaggerates differences between layers. The slab's free faces can set its gap. The melt's height is fixed by an assumed volume for each oxide, which the added thickness mostly repeats.", "note": "This is one small glass. Its step scatters from glass to glass by 0.6 to 1.2 V, depending on the layer, so only the mean of many is a prediction. A state's shares are as the DFT code divides it among the atoms, and another division would give other shares.", "zero_of_the_shifts": "The blank only adds HfO₂ to HfO₂, which should shift nothing, yet its vacuum step lies 0.26 ± 0.05 V from that of the stack with no layer, for an unknown cause. So the zero of these shifts is unsure by about that much, and those from the blank were mostly more negative than the measured ones.", "threshold_shift_of_all_cells_V": {"mean": 0.037, "standard_error": 0.075, "cells": 128, "mean_from_the_stack_with_no_layer": 0.302}, "r2SCAN": {"vacuum_step_hafnia_less_silica_eV": -3.044, "slab_gap_eV": 2.214, "highest_filled_state_shares": {"O": 0.95, "Si": 0.04, "Hf": 0.0, "In": 0.01, "Al": 0.0}, "lowest_empty_state_shares": {"O": 0.54, "Si": 0.03, "Hf": 0.13, "In": 0.29, "Al": 0.01}, "threshold_shift_V": 1.455, "largest_force_left_eV_per_angstrom": 0.181, "dopants": {"Al": {"effective_coordination_number": 3.89, "oxygen_bond_angstrom": 1.785, "share_of_its_oxygens_on_Si": 0.57, "share_of_its_oxygens_on_Hf": 0.29}, "In": {"effective_coordination_number": 4.38, "oxygen_bond_angstrom": 2.112, "share_of_its_oxygens_on_Si": 0.69, "share_of_its_oxygens_on_Hf": 0.19}}, "Si_O_Si_bridges": 40, "oxygens_on_one_Si": 16, "O_O_bonds": 0}, "structure_from_the_learned_potentials": {"cell_angstrom": [10.5, 10.5, 29.0], "elements": "O Si O O Si O O O O O O O Si Si O O Si Si O O Si O O O O O O Si Si O Si Si O Si Si Si O Si O O O Si Si O O O O O Si Si O O Si Si O O O O O O Si O O O O Si O O O O Si O O O O Hf O O Hf O O O O O O O Hf O O O O O O Hf O O O O Hf O O O Hf Hf O O Hf Hf O O O O O O O O Hf O Hf O Hf Hf O Hf O Hf O Hf O Hf Hf O Hf O O Hf O Hf Hf O O Hf O Hf In O O Al Al Al O In In Al In O O O O O O O O O", "tags": "11101010001001110000010010011111101100010101111100010010000101001011001012222211221111222121212211221211112221111112122212222121211121212221121111111111111111111111", "positions_angstrom": [[1.226, 5.954, 12.819], [9.056, 0.204, 13.388], [10.452, 1.251, 10.516], [10.174, 3.996, 5.381], [5.114, 2.121, 11.537], [6.128, 1.006, 5.859], [5.778, 1.287, 10.365], [4.032, 7.667, 8.483], [0.287, 7.834, 7.697], [8.171, 8.088, 8.047], [4.469, 0.878, 12.427], [9.475, 1.37, 5.773], [5.433, 10.312, 6.754], [3.093, 3.85, 9.663], [9.634, 9.14, 10.007], [7.574, 6.996, 12.688], [9.619, 8.668, 8.447], [2.504, 10.096, 7.015], [2.319, 4.42, 5.76], [2.261, 8.677, 6.213], [0.765, 8.012, 6.153], [6.802, 7.092, 10.168], [1.303, 0.606, 6.642], [10.314, 9.224, 5.542], [5.064, 6.38, 12.296], [5.412, 8.695, 6.436], [7.575, 3.194, 5.683], [0.464, 4.583, 12.915], [4.332, 9.753, 12.134], [2.58, 5.135, 10.393], [6.29, 7.374, 11.732], [9.205, 0.202, 10.408], [10.085, 3.957, 9.949], [4.936, 7.294, 7.179], [6.117, 2.41, 16.236], [0.552, 2.751, 10.476], [6.409, 2.52, 7.986], [6.594, 1.3, 9.047], [6.242, 6.45, 7.626], [1.886, 2.727, 9.576], [8.523, 5.543, 8.605], [8.345, 5.957, 13.672], [10.264, 0.127, 6.426], [8.122, 1.008, 9.511], [9.35, 4.902, 12.928], [3.123, 9.191, 13.119], [5.749, 8.848, 12.257], [4.116, 9.533, 10.546], [9.132, 2.937, 6.09], [0.816, 5.0, 6.014], [6.099, 10.469, 8.236], [2.215, 7.85, 10.463], [6.217, 2.586, 6.36], [9.75, 4.507, 8.479], [2.325, 0.788, 14.877], [9.269, 3.171, 7.694], [0.504, 5.069, 7.612], [4.152, 6.164, 6.302], [0.719, 6.55, 5.449], [8.576, 10.43, 11.877], [3.755, 4.588, 6.533], [4.86, 1.311, 16.343], [2.544, 9.824, 8.607], [3.454, 4.271, 8.096], [0.197, 10.419, 13.56], [7.463, 6.754, 8.618], [4.169, 3.151, 10.704], [6.243, 2.927, 12.347], [3.888, 0.28, 6.613], [4.923, 3.544, 6.034], [3.201, 8.662, 9.528], [9.679, 10.195, 7.889], [4.055, 0.59, 19.964], [2.807, 2.48, 21.599], [0.081, 2.472, 21.793], [4.211, 7.721, 22.089], [2.839, 0.723, 23.55], [8.091, 0.724, 23.55], [0.04, 4.604, 18.083], [6.9, 4.049, 19.323], [0.075, 5.968, 21.798], [8.085, 4.222, 23.564], [7.2, 4.814, 14.097], [5.883, 7.432, 15.886], [1.023, 9.248, 18.264], [1.248, 8.502, 15.534], [9.458, 4.218, 22.089], [2.835, 4.22, 23.559], [0.4, 0.717, 23.608], [6.974, 1.904, 17.566], [2.798, 5.966, 21.601], [9.032, 8.783, 17.384], [8.048, 5.966, 21.603], [8.014, 5.89, 19.48], [8.058, 2.482, 21.603], [0.082, 9.466, 21.79], [5.675, 3.98, 16.434], [3.644, 7.771, 19.867], [1.549, 2.471, 23.181], [8.088, 7.719, 23.554], [9.341, 0.556, 19.585], [5.646, 7.726, 23.619], [5.032, 7.748, 17.705], [0.318, 0.738, 18.019], [9.066, 5.922, 17.811], [1.641, 4.07, 19.19], [4.211, 4.222, 22.088], [6.8, 2.474, 23.186], [5.327, 9.471, 21.797], [9.327, 4.315, 19.958], [6.871, 0.699, 19.728], [3.355, 5.676, 14.578], [0.948, 6.628, 18.8], [3.985, 4.391, 20.008], [1.483, 0.838, 19.92], [0.396, 7.72, 23.613], [5.21, 4.478, 18.334], [5.651, 0.722, 23.611], [9.463, 7.717, 22.086], [5.644, 4.222, 23.617], [8.11, 9.459, 19.309], [4.217, 0.724, 22.085], [2.836, 7.719, 23.556], [6.795, 5.972, 23.189], [5.332, 2.475, 21.796], [8.114, 2.403, 19.32], [5.324, 5.974, 21.802], [2.616, 9.64, 19.468], [2.805, 9.47, 21.6], [2.644, 5.971, 19.513], [0.303, 7.672, 17.027], [4.569, 2.541, 18.534], [1.548, 9.467, 23.181], [9.007, 1.907, 13.518], [8.057, 9.47, 21.601], [2.77, 2.398, 19.486], [0.394, 4.218, 23.615], [9.468, 0.719, 22.083], [6.798, 9.471, 23.183], [3.974, 9.498, 17.899], [10.34, 0.914, 16.21], [1.544, 5.966, 23.185], [8.841, 7.719, 19.978], [5.376, 0.595, 18.365], [2.916, 6.504, 11.825], [6.477, 9.214, 18.127], [8.117, 9.956, 14.433], [3.104, 1.688, 16.16], [7.478, 2.986, 13.549], [1.777, 9.669, 14.262], [0.786, 3.245, 12.026], [5.319, 5.736, 14.458], [7.807, 8.417, 15.66], [2.117, 4.781, 15.415], [0.49, 1.878, 14.542], [2.734, 3.361, 16.171], [0.844, 3.923, 14.393], [2.303, 1.293, 17.718], [8.904, 6.798, 14.93], [6.874, 2.171, 14.912], [9.78, 2.692, 18.099], [3.838, 6.02, 17.826], [0.931, 5.591, 16.499], [6.21, 6.446, 18.73]]}, "structure_after_r2SCAN": {"cell_angstrom": [10.5, 10.5, 29.0], "elements": "O Si O O Si O O O O O O O Si Si O O Si Si O O Si O O O O O O Si Si O Si Si O Si Si Si O Si O O O Si Si O O O O O Si Si O O Si Si O O O O O O Si O O O O Si O O O O Si O O O O Hf O O Hf O O O O O O O Hf O O O O O O Hf O O O O Hf O O O Hf Hf O O Hf Hf O O O O O O O O Hf O Hf O Hf Hf O Hf O Hf O Hf O Hf Hf O Hf O O Hf O Hf Hf O O Hf O Hf In O O Al Al Al O In In Al In O O O O O O O O O", "tags": "11101010001001110000010010011111101100010101111100010010000101001011001012222211221111222121212211221211112221111112122212222121211121212221121111111111111111111111", "positions_angstrom": [[0.896, 6.09, 12.542], [9.099, 0.316, 13.214], [10.476, 1.252, 10.463], [10.174, 3.996, 5.381], [5.192, 2.176, 11.502], [6.128, 1.006, 5.859], [5.9, 1.255, 10.428], [4.032, 7.667, 8.483], [0.287, 7.834, 7.697], [8.171, 8.088, 8.047], [4.518, 0.956, 12.403], [9.475, 1.37, 5.773], [5.433, 10.312, 6.754], [3.132, 3.874, 9.66], [9.658, 9.14, 9.999], [7.679, 7.152, 12.554], [9.619, 8.668, 8.447], [2.504, 10.096, 7.015], [2.319, 4.42, 5.76], [2.261, 8.677, 6.213], [0.765, 8.012, 6.153], [6.822, 7.15, 10.118], [1.303, 0.606, 6.642], [10.314, 9.224, 5.542], [5.12, 6.52, 12.188], [5.412, 8.695, 6.436], [7.575, 3.194, 5.683], [0.343, 4.645, 12.76], [4.411, 9.834, 12.061], [2.672, 5.111, 10.506], [6.338, 7.496, 11.648], [9.216, 0.216, 10.312], [10.1, 3.968, 9.957], [4.936, 7.294, 7.179], [6.252, 2.642, 15.941], [0.572, 2.742, 10.423], [6.409, 2.52, 7.986], [6.594, 1.3, 9.047], [6.242, 6.45, 7.626], [1.917, 2.755, 9.566], [8.523, 5.543, 8.605], [8.33, 6.057, 13.543], [10.264, 0.127, 6.426], [8.154, 1.04, 9.418], [9.16, 4.746, 12.856], [3.2, 9.25, 13.023], [5.843, 8.972, 12.206], [4.175, 9.564, 10.49], [9.132, 2.937, 6.09], [0.816, 5.0, 6.014], [6.099, 10.469, 8.236], [2.237, 7.885, 10.48], [6.217, 2.586, 6.36], [9.75, 4.507, 8.479], [2.408, 0.941, 14.588], [9.269, 3.171, 7.694], [0.504, 5.069, 7.612], [4.152, 6.164, 6.302], [0.719, 6.55, 5.449], [8.538, 10.452, 11.763], [3.755, 4.588, 6.533], [4.999, 1.536, 16.013], [2.544, 9.824, 8.607], [3.454, 4.271, 8.096], [0.243, 10.484, 13.333], [7.463, 6.754, 8.618], [4.244, 3.113, 10.595], [6.292, 3.062, 12.264], [3.888, 0.28, 6.613], [4.923, 3.544, 6.034], [3.22, 8.671, 9.52], [9.679, 10.195, 7.889], [4.166, 0.814, 19.642], [2.918, 2.703, 21.27], [0.192, 2.694, 21.465], [4.322, 7.944, 21.76], [2.95, 0.946, 23.221], [8.202, 0.946, 23.222], [0.131, 4.792, 17.791], [7.035, 4.277, 19.008], [0.186, 6.191, 21.469], [8.196, 4.445, 23.236], [7.117, 5.039, 13.982], [5.911, 7.599, 15.646], [1.107, 9.48, 17.965], [1.296, 8.655, 15.301], [9.569, 4.441, 21.761], [2.946, 4.443, 23.231], [0.511, 0.94, 23.28], [7.067, 2.142, 17.299], [2.909, 6.189, 21.273], [9.09, 8.988, 17.121], [8.159, 6.189, 21.275], [8.126, 6.124, 19.161], [8.168, 2.705, 21.275], [0.192, 9.689, 21.462], [5.747, 4.197, 16.141], [3.784, 7.989, 19.527], [1.66, 2.694, 22.853], [8.198, 7.942, 23.226], [9.459, 0.78, 19.285], [5.757, 7.949, 23.29], [5.107, 7.975, 17.454], [0.428, 0.971, 17.667], [9.193, 6.162, 17.506], [1.764, 4.294, 18.858], [4.322, 4.445, 21.76], [6.91, 2.697, 22.857], [5.438, 9.694, 21.469], [9.456, 4.556, 19.642], [6.982, 0.921, 19.42], [3.257, 5.884, 14.087], [1.052, 6.869, 18.552], [4.103, 4.609, 19.693], [1.616, 1.063, 19.578], [0.507, 7.942, 23.285], [5.337, 4.708, 18.036], [5.762, 0.945, 23.283], [9.574, 7.94, 21.758], [5.755, 4.445, 23.289], [8.234, 9.678, 18.978], [4.328, 0.947, 21.757], [2.946, 7.942, 23.228], [6.906, 6.194, 22.861], [5.443, 2.698, 21.468], [8.208, 2.608, 19.004], [5.435, 6.197, 21.474], [2.711, 9.859, 19.138], [2.916, 9.693, 21.272], [2.751, 6.183, 19.182], [0.353, 7.852, 16.782], [4.678, 2.764, 18.218], [1.658, 9.69, 22.853], [9.102, 2.002, 13.232], [8.168, 9.692, 21.273], [2.89, 2.624, 19.148], [0.504, 4.441, 23.287], [9.579, 0.942, 21.755], [6.908, 9.694, 22.855], [4.051, 9.744, 17.57], [10.447, 1.156, 15.88], [1.654, 6.189, 22.857], [8.962, 7.943, 19.674], [5.486, 0.81, 18.05], [2.842, 6.562, 11.899], [6.548, 9.419, 17.872], [8.188, 10.158, 14.347], [3.233, 1.911, 15.79], [7.676, 3.226, 13.296], [1.824, 9.802, 14.036], [0.798, 3.246, 11.996], [5.268, 5.927, 14.258], [7.86, 8.516, 15.385], [2.133, 4.973, 15.093], [0.609, 2.009, 14.128], [2.963, 3.599, 15.705], [0.782, 4.101, 14.26], [2.388, 1.605, 17.358], [9.009, 6.882, 14.756], [7.185, 2.45, 14.736], [9.875, 2.901, 17.792], [3.942, 6.221, 17.506], [1.078, 5.791, 16.272], [6.317, 6.662, 18.448]]}, "run_times": ["melt and quench of 2 cells with the learned potential PET-MAD, 64 runs (164 atoms): 1,983 to 5,738 s each on 4 vCPUs (AMD EPYC, Intel Xeon).", "r²SCAN relaxation, 128 runs (164 atoms): 97 to 1,461 s each on 16 vCPUs (AMD EPYC, Intel Xeon).", "HSE06 single point, 4 runs (164 atoms): 412 to 609 s each on 16 vCPUs (AMD EPYC)."]}